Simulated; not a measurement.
{"formula": "Hf6Co2Pt", "space_group": "Immm", "property": "magnetic ground state among collinear orders", "method": {"name": "r²SCAN", "program": "dft", "known_error": "On metals of V to Ni other than oxides and halides in our tests, it told rightly whether a magnet has a net moment or is an antiferromagnet in 82 of 96, made strong magnets' net moments 14% too large on average, and gave moments to 13 of 22 that have no magnetic order. Its competing phases and elements may have used any of our builds. Put on one zero, their energies agreed within 0.13 meV per atom in nine of ten, but about one magnetic run in fifty ended in another state."}, "notes": ["The values leave out spin–orbit coupling.", "r²SCAN puts the magnetic metals Cr, Fe and Co too low in energy beside many of their compounds, so one that has been made can seem unstable, most of all where that element is among its competing phases."], "values": {"magnetic_order": "none", "kind_of_order_is_decided_in_this_method": true, "net_moment_μB_per_formula_unit": 0.0}, "structure": {"cell": {"a": 8.318, "b": 8.468, "c": 9.501}, "sites": [["Hf", "8l", 0, 0.3031, 0.2318], ["Hf", "8m", 0.1942, 0, 0.1681], ["Hf", "8n", 0.3017, 0.3129, 0], ["Co", "4g", 0, 0.1597, 0], ["Co", "4i", 0, 0, 0.3678], ["Pt", "2b", 0, 0.5, 0.5], ["Pt", "2d", 0.5, 0, 0.5]], "relaxed_in": "r²SCAN", "starting_structure": "a calculated one from the Alexandria database"}, "ground_state": {"method": "r²SCAN", "program": "dft", "energy_above_hull_meV_per_atom": 55}, "notes_on_the_results": {"notes": ["No lower state came from starting with parallel or opposed spins."]}}